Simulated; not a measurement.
{"formula": "Cu2Al2Se3S", "space_group": "C2", "property": "point defect", "of": {"defect": "Si on Al's site"}, "method": {"name": "r²SCAN supercell at one k-point, searched from several starting structures in PBEsol, corrected for its size, and set against HSE06's band edges", "program": "VASP 6.6.1, with our DFT code for the band edges and the permittivity, and pydefect 0.10.1 for the correction", "known_error": "Twenty donors' levels were 0.15 eV from measured ones on average, but the seven deeper than 0.1 eV were 0.4 off and the worst 1.4; formation energies were 0.5 eV off for Schottky and Frenkel pairs, nearly all in halides, and a like calculation of neutral oxygen vacancies was 0.8 eV off."}, "notes": ["Charges from +1 to −3 were calculated, in a supercell of 48 atoms whose images lie 10.3 Å apart. There, at one mean-value k-point, away from Γ, VASP relaxed 19 defect structures with PBEsol, and then, with r²SCAN, the best at each charge that the defect held. A relaxation stops, often at its first step in the second functional, once it is predicted to gain under 4 meV more in the first or 8 meV in the second, and that gain is counted. One that runs out of steps may have up to 50 meV left. The size correction (after Kumagai and Oba) uses a static permittivity of 8.5 to 8.9 by axis.", "The remaining notes are on the crystal's structure and ground state.", "r²SCAN puts Cu's and Ag's filled d levels too high, so such a compound's gap is typically 0.6 to 1.1 eV too narrow, and can close."], "caution": "Some of these results are doubtful; see the notes after them.", "structure": {"cell": {"a": 12.183, "b": 5.52, "c": 5.516, "beta": 116.53}, "sites": [["Cu", "4c", 0.1179, 0, 0.8519], ["Al", "4c", 0.1227, 0.4793, 0.3787], ["Se", "2a", 0, 0.7332, 0], ["Se", "4c", 0.2502, 0.7341, 0.7502], ["S", "2b", 0, 0.2471, 0.5]], "relaxed_in": "r²SCAN", "starting_structure": "a calculated one from the Open Quantum Materials Database"}, "values": {"host_band_gap_eV": 2.46, "stable_charges": [1, -1], "further_charges_may_be_stable": true, "transition_levels": [{"charges": "+1/-1", "above_valence_band_eV": 1.91, "below_conduction_band_eV": 0.56}], "formation_energy_with_fermi_level_at_valence_band_top_eV": {"+1": -0.31, "0": 1.67, "-1": 3.5, "-2": 6.57, "-3": 9.14}, "formation_energy_with_fermi_level_in_mid_gap_eV": 0.92, "growth_for_these_energies": {"favours_the_defect": "most", "chemical_potentials_from_elements_at_0_K_eV": {"Si": -0.3, "Al": -1.73}, "in_equilibrium_with": ["solid CuAlS₂ from the Materials Project", "solid Cu₄Si from our own calculations", "solid SiSe₂ from the Materials Project", "solid Cu₃SiSe₄ from OQMD"]}, "capture_of_a_carrier": {"charge_before": -1, "captures": "hole", "zero_phonon_line_eV": 1.84, "relaxation_energy_eV": 0.68, "mean_phonon_energy_meV": null, "huang_rhys_factor": null, "classical_barrier_to_nonradiative_capture_eV": null, "emission_peak_if_radiative_eV": 1.16, "emission_width_at_300_K_eV": 0.45}}, "ground_state": {"method": "r²SCAN", "program": "our DFT code", "energy_above_hull_meV_per_atom": 4, "magnetic_order": "none"}, "notes_on_the_results": {"notes": ["Aligned by the mean electrostatic potential, HSE06's valence-band top lies 0.73 eV below r²SCAN's, and its conduction-band bottom 0.06 eV above r²SCAN's, whose gap is 1.68 eV with the supercell's settings. Unless it is said below, a deep level stays put while those edges move, so its depth changes by that edge's shift.", "The level (+1/−1) takes more than one electron at once, but there the charge 0 lies 0.07 eV higher, so near that a negative U isn't shown.", "At a charge of +1, it has 1 S at 2.19 Å and 3 Se at 2.32 Å, where Al had 1 S at 2.28 Å and 3 Se at 2.40 Å. At a charge of −1, it has 1 S at 2.37 Å, 2 Se at 2.43 Å, 2 Cu at 2.65 Å and 1 Al at 2.75 Å, where Al had 1 S at 2.28 Å and 3 Se at 2.40 Å (of which 1 Se is now 3.78 Å away), and lies 1.5 Å off the site.", "At a charge of −3 it or the atoms near it can rearrange, but the best such structure that was found misses being stable by 0.72 eV where it comes nearest: it has 2 Cu at 2.29 to 2.41 Å, 1 S at 2.35 Å, 1 Al at 2.56 Å and 1 Se at 2.72 Å, where Al had 1 S at 2.28 Å and 3 Se at 2.40 Å (of which 2 Se are now 2.86 to 3.56 Å away), and lies 1.2 Å off the site, and one Cu atom has moved 2.1 Å towards the defect's site.", "These energies put the crystal 4 meV per atom above its competing phases of other formulas, which is within the functional's error, so it is taken as level with them, which narrows the chemical potentials' range or fixes them.", "At a charge of −1 the defect can capture a hole from the valence-band top, which frees 1.84 eV. The atoms then rearrange, by 9.0 amu^½ Å in mass-weighted distance, and give 0.68 eV to phonons, so the emission peaks at 1.16 eV. Of that relaxation, 0.05 eV is the correction for the cell's size, mostly for the ions' polarisation beyond it. The motion and its forces are only those within the cell. An atom moves by 1.5 Å or more, so that distance is too long if a like site lies nearer. By the forces that set off that motion, the phonons' mean energy is 15 meV, and so the Huang–Rhys factor is 44. That makes the band 0.24 eV wide at half its height in the cold, and 0.45 eV at 300 K. The two states' parabolas cross 0.50 eV up, which is the classical barrier to capture without light. Any error in HSE06's gap passes into these energies. This capture is at the level (0/−1), 1.84 eV above the valence-band top and 0.63 eV below the conduction-band bottom. That isn't among the levels above, since the state at a charge of 0 misses being stable by 0.07 eV where it comes nearest. In that state, with one unpaired electron and 71% of the atoms' spin on one Si, one S and two Se, it has 1 S at 2.34 Å and 3 Se at 2.45 Å, where Al had 1 S at 2.28 Å and 3 Se at 2.40 Å. One pair of parabolas doesn't describe so long a move, so the phonons' energy, the Huang–Rhys factor and the barrier can't be trusted. In our tests in GaN, this method's emission peaks were 0.15 to 0.9 eV too low.", "These further numbers aren't settled. At a charge of 0 the search for a trapped electron found one that is bound by 0.74 eV, but only 23% of it lies on its leading atom. The distortion that traps the electron costs 0.55 eV, so that its light would peak at 1.17 eV.", "With the Fermi level less than 0.31 eV above the valence-band top its energy is below zero, so it would form until it had pushed the Fermi level back.", "The size correction reaches 1.6 eV, so the energy at a charge of −3 is less sure. Only the nearest neighbours are listed, so longer bonds may be left out. HSE06 often makes so wide a gap too narrow, by a few tenths of an eV or, in the widest, by over 2 eV, so levels may lie further from one edge or both than is given, and one just inside the true gap may be missed. The edges' error also passes into the formation energies of charged states, and of those with a shallow or localised carrier."]}, "run_times": {"this_property": ["Our DFT code, r²SCAN single point (8 atoms, 60 k-points): 9 s on 4 vCPUs (Intel Xeon).", "Our DFT code, HSE06 single point with band energies (8 atoms, 60 k-points, bands at 2 k-points): 64 s on 16 vCPUs (AMD EPYC).", "Our DFT code, r²SCAN single point with band energies (8 atoms, 135 k-points, bands at 4 k-points): 18 s on 4 vCPUs (Intel Xeon 6975P-C).", "Our DFT code, r²SCAN DFPT Γ-point phonons, permittivity and Born charges with their ground state (8 atoms, 96 k-points, further k-points of its own for the field's response): 1.9 min on 4 vCPUs (AMD EPYC 9R45).", "pydefect, finite-size charge corrections, 29 runs: 2 to 3 s each on 4 vCPUs (AMD EPYC), summing to 63 s.", "Its runs, timed or not, include those on the perfect crystal, and any on an element, but not those behind its hull of competing phases."]}}